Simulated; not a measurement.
{"formula": "PdRh2Te4", "space_group": "C2/m", "property": "Bader charges", "method": {"name": "r²SCAN, with Bader's analysis of the density", "program": "our DFT code", "known_error": "In our tests on over 100 crystals, our DFT code's and VASP's mean charges of an element differed by 0.01 e in the median, and by about 0.3 e at most, in perchlorates, where our DFT code's match a calculation with all the electrons."}, "notes": ["Sites are numbered by element in the order of the structure's list, and are given only where an element's atoms differ by 0.05 e or more.", "A Bader charge is not an oxidation state: in a salt it's usually smaller, and in an alloy it also counts how the atoms share the space.", "Our own script averages the atoms' charges, and gives any maximum of the density on a bond between two like atoms of a non-metal or metalloid to those atoms.", "Electrons between the atoms, as in an electride, count as an atom's unless the density has a maximum there.", "The values leave out spin–orbit coupling."], "values": {"mean_charges_e": {"Pd": -0.09, "Rh": -0.18, "Te": 0.11}, "charges_of_unlike_sites_e": {"Te1": 0.14, "Te2": 0.08}, "mean_basin_volumes_Å3": {"Pd": 17.9, "Rh": 17.7, "Te": 26.9}}, "structure": {"cell": {"a": 13.266, "b": 4.054, "c": 6.912, "beta": 119.99}, "sites": [["Pd", "2a", 0, 0, 0], ["Rh", "4i", 0.2588, 0, 0.2719], ["Te", "4i", 0.1279, 0, 0.4655], ["Te", "4i", 0.3613, 0, 0.0205]], "relaxed_in": "r²SCAN", "starting_structure": "a calculated one from the Alexandria database"}, "ground_state": {"method": "r²SCAN", "program": "our DFT code", "energy_above_hull_meV_per_atom": 19, "magnetic_order": "none"}, "run_times": {"this_property": ["Our DFT code, r²SCAN single point with Bader charges (7 atoms, 560 k-points): 11 s on 16 vCPUs (AMD EPYC)."]}}